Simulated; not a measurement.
{"series": "Selective deposition: a molecule's loss from a layer of APTES [(3-aminopropyl)triethoxysilane] on each surface, by heat", "what_changes": "the surface", "about": "These values are gathered from the members' own records, and the series may have further members that aren't given here. A pair of members is compared in the methods that have both. The methods disagree on it if two put it in opposite orders, each by more than any stated margin, and it's otherwise too close to tell if one is within that margin. Signs are counted likewise. A percentage is null where the mean size is within the margin. Agreement between methods doesn't show that they're right.", "quantities": [{"quantity": "the energy of the fastest reaction's top, from the reactants, in eV", "methods_and_checks": ["Each member is the first loss from one small, full layer, of a molecule from its better-held half (or of the nearest pairs, for a disulfide). A molecule's going back as it came is left out of the losses by heat. Which sorts were searched depends on what lies near those molecules, such as a proton of the face's, so a difference between members may be their packings' doing. A lower path, or another reaction altogether, may exist. Plane-wave PAW DFT on slabs in the DFT code. Learned potentials proposed the structures, r²SCAN+rVV10 converged them, and any other method is a single point on those. Energies have no zero-point terms. The fastest of the searched reactions is taken for each member, by transition-state theory at 250 °C and 10 Pa, so its sort can change along the series. No rate can exceed the gas's collisions with a site. A star marks what is bound to the surface, and an amorphous face is one small patch, whose sites may not be typical. A product can fall back until its by-product leaves, or until a further step uses it up, which is assumed to take a second. An H atom that splits off an arriving molecule on a metal is assumed not to return. This method's transition states missed our check against measurements: r²SCAN+rVV10 put 18 of 19, mostly of small molecules on silicon and metals, lower against the gas than experiments do, and was off by 0.38 eV on average (76% of their mean size, or 3.7 decades in a rate at 250 °C), and rev-vdW-DF2 by 0.30 eV (59%). A second check judged r²SCAN+rVV10's mean errors by pass marks that we fixed beforehand. Its measurements are mostly of small molecules, and its desorptions mostly of weakly bound ones, near 200 K. The 55 free-energy barriers to desorption from metals were 22% off, mostly too high, which passes, but is no better than guessing one value for all (rev-vdW-DF2 was 30% off, mostly too low, and misses). Without Au and Ag r²SCAN+rVV10's error is 32%, which would miss. The 31 on bare oxides and graphite were 18% off, which passes (rev-vdW-DF2 was 29% off, and misses). The 20 prefactors of desorption were 1.5 decades off, mostly too high, which only just passes, but is no better than guessing one value for all. The 16 free-energy barriers to a first reaction on metals were 26% off, mostly too low, which misses (rev-vdW-DF2 was 26% off, mostly too low, and misses). The 14 free-energy barriers to a layer's decomposition on metals were 51% off, mostly too high, which misses, and is no better than guessing one value for all (rev-vdW-DF2 was 50% off, and misses). The worst was four times too high, in a perfect layer that left its fragments no free site, and 3 more layers gave no value. The 10 chances that a precursor reacts at a collision were 4.2 decades off, too high in 8, which misses, and is no better than guessing one value for all (rev-vdW-DF2 was 4.0 decades off, too high in 8, and misses). About half of those references are our estimates from the dose that saturates a face, whereas the calculation is for its best site. The 12 chances that H₂ or CH₄ reacts at a collision with a metal were 1.6 decades off, too high in 12, which passes (rev-vdW-DF2 was 1.0 decades off, too high in 10, and passes). The 43 full layers' densities were 27% off, which misses. On metals the outcome was right for 42 of 43 molecules that react on heating, and 18 of 27 that leave whole, which misses. Another 5 of its slowest cases hadn't ended. No rate was checked for a precursor of Mo, Ru or Hf, on a native oxide, or for any precursor on a layer. These are calculated steps on ideal slabs, and no forecast of whether or where a film grows, even where the methods agree. A rule that we built on such steps called 22 of 50 published cases of selective deposition rightly (44%), where always saying “no selectivity” gets 25."], "members": [{"member": "amorphous Al₂O₃ with 7.2 OH per nm²", "note": "C₇H₁₈NO₃Si* + H* → C₇H₁₉NO₃Si. In r²SCAN+rVV10 its products lie 1.89 eV above that top, which can matter more to its rate.", "r²SCAN+rVV10": 0.8, "rev-vdW-DF2": 0.73, "optB88-vdW": 0.76, "HSE06-D3(BJ)": 0.81, "ωB97M-V": 0.87}, {"member": "amorphous SiO₂ with 4.1 OH per nm²", "note": "C₇H₁₈NO₂Si* + H* → C₃H₉N + C₄H₁₀O₂Si*. A stretch of its way has no located saddle, and a higher one may lie there. One of its bonds parts where no saddle was located, so its saddle is that of another stage.", "r²SCAN+rVV10": 2.58, "rev-vdW-DF2": 2.51, "optB88-vdW": 2.59, "HSE06-D3(BJ)": 2.63, "ωB97M-V": 2.76}, {"member": "amorphous Si₃N₄ with 4.3 NH₂ and 4.3 NH per nm²", "note": "C₉H₂₂NO₃Si* → C₉H₂₀O₃Si + NH₂*.", "r²SCAN+rVV10": 2.88, "rev-vdW-DF2": 2.73, "optB88-vdW": 2.79, "HSE06-D3(BJ)": 2.88, "ωB97M-V": 3.01}, {"member": "bare Ru(0001)", "note": "C₉H₂₂NO₃Si* → C₉H₂₁NO₃Si + H*. In r²SCAN+rVV10 its products lie 2.78 eV above that top, which can matter more to its rate. Its cell is the wider one. The layer is crowded, in that its weakest molecule gains 0.7 eV less than a lone one in r²SCAN+rVV10. Any one molecule's loss can relieve that, so a fast loss may only thin the layer. Its molecules also rest on the face by a fully bonded N, O or S. Scissions at that atom weren't searched, so the layer may go far sooner than this.", "r²SCAN+rVV10": 0.5, "rev-vdW-DF2": 0.49, "optB88-vdW": 0.59}, {"member": "bare W(110)", "note": "C₇H₁₈NO₂Si* → C₃H₈N* + C₄H₁₀O₂Si*. Its cell is the wider one. In C₇H₁₈NO₂Si* → C₃H₈N* + C₄H₁₀O₂Si* nothing was followed to the gas. Its products lie where the path ended, which may be far above their lowest places. So the molecule may decompose nearly as fast as it crosses that top. Its molecules also rest on the face by a fully bonded N, O or S. Scissions at that atom weren't searched, so the layer may go far sooner than this.", "r²SCAN+rVV10": 1.02, "rev-vdW-DF2": 0.96, "optB88-vdW": 1.03}]}, {"quantity": "the fastest reaction's effective free-energy barrier G at 250 °C, in eV, such that its rate for a site is (kT/h) exp(−G/kT)", "methods_and_checks": ["Each member is the first loss from one small, full layer, of a molecule from its better-held half (or of the nearest pairs, for a disulfide). A molecule's going back as it came is left out of the losses by heat. Which sorts were searched depends on what lies near those molecules, such as a proton of the face's, so a difference between members may be their packings' doing. A lower path, or another reaction altogether, may exist. Plane-wave PAW DFT on slabs in the DFT code. Learned potentials proposed the structures, r²SCAN+rVV10 converged them, and any other method is a single point on those. Energies have no zero-point terms. The fastest of the searched reactions is taken for each member, by transition-state theory at 250 °C and 10 Pa, so its sort can change along the series. No rate can exceed the gas's collisions with a site. A star marks what is bound to the surface, and an amorphous face is one small patch, whose sites may not be typical. A product can fall back until its by-product leaves, or until a further step uses it up, which is assumed to take a second. An H atom that splits off an arriving molecule on a metal is assumed not to return. This method's transition states missed our check against measurements: r²SCAN+rVV10 put 18 of 19, mostly of small molecules on silicon and metals, lower against the gas than experiments do, and was off by 0.38 eV on average (76% of their mean size, or 3.7 decades in a rate at 250 °C), and rev-vdW-DF2 by 0.30 eV (59%). A second check judged r²SCAN+rVV10's mean errors by pass marks that we fixed beforehand. Its measurements are mostly of small molecules, and its desorptions mostly of weakly bound ones, near 200 K. The 55 free-energy barriers to desorption from metals were 22% off, mostly too high, which passes, but is no better than guessing one value for all (rev-vdW-DF2 was 30% off, mostly too low, and misses). Without Au and Ag r²SCAN+rVV10's error is 32%, which would miss. The 31 on bare oxides and graphite were 18% off, which passes (rev-vdW-DF2 was 29% off, and misses). The 20 prefactors of desorption were 1.5 decades off, mostly too high, which only just passes, but is no better than guessing one value for all. The 16 free-energy barriers to a first reaction on metals were 26% off, mostly too low, which misses (rev-vdW-DF2 was 26% off, mostly too low, and misses). The 14 free-energy barriers to a layer's decomposition on metals were 51% off, mostly too high, which misses, and is no better than guessing one value for all (rev-vdW-DF2 was 50% off, and misses). The worst was four times too high, in a perfect layer that left its fragments no free site, and 3 more layers gave no value. The 10 chances that a precursor reacts at a collision were 4.2 decades off, too high in 8, which misses, and is no better than guessing one value for all (rev-vdW-DF2 was 4.0 decades off, too high in 8, and misses). About half of those references are our estimates from the dose that saturates a face, whereas the calculation is for its best site. The 12 chances that H₂ or CH₄ reacts at a collision with a metal were 1.6 decades off, too high in 12, which passes (rev-vdW-DF2 was 1.0 decades off, too high in 10, and passes). The 43 full layers' densities were 27% off, which misses. On metals the outcome was right for 42 of 43 molecules that react on heating, and 18 of 27 that leave whole, which misses. Another 5 of its slowest cases hadn't ended. No rate was checked for a precursor of Mo, Ru or Hf, on a native oxide, or for any precursor on a layer. These are calculated steps on ideal slabs, and no forecast of whether or where a film grows, even where the methods agree. A rule that we built on such steps called 22 of 50 published cases of selective deposition rightly (44%), where always saying “no selectivity” gets 25."], "members": [{"member": "amorphous Al₂O₃ with 7.2 OH per nm²", "note": "C₇H₁₈NO₃Si* + H* → C₇H₁₉NO₃Si. In r²SCAN+rVV10 its products lie 1.89 eV above that top, which can matter more to its rate. In r²SCAN+rVV10 that rate is 10^-3.7 s⁻¹.", "r²SCAN+rVV10": 1.73, "rev-vdW-DF2": 1.43, "optB88-vdW": 1.77, "HSE06-D3(BJ)": 1.82, "ωB97M-V": 1.81}, {"member": "amorphous SiO₂ with 4.1 OH per nm²", "note": "C₇H₁₈NO₂Si* + H* → C₃H₉N + C₄H₁₀O₂Si*. A stretch of its way has no located saddle, and a higher one may lie there. One of its bonds parts where no saddle was located, so its saddle is that of another stage. In r²SCAN+rVV10 that rate is 10^-9.5 s⁻¹.", "r²SCAN+rVV10": 2.34, "rev-vdW-DF2": 2.27, "optB88-vdW": 2.35, "HSE06-D3(BJ)": 2.39, "ωB97M-V": 2.51}, {"member": "amorphous Si₃N₄ with 4.3 NH₂ and 4.3 NH per nm²", "note": "C₉H₂₂NO₃Si* → C₉H₂₀O₃Si + NH₂*. In r²SCAN+rVV10 that rate is 10^-13.9 s⁻¹.", "r²SCAN+rVV10": 2.8, "rev-vdW-DF2": 2.65, "optB88-vdW": 2.7, "HSE06-D3(BJ)": 2.8, "ωB97M-V": 2.92}, {"member": "bare Ru(0001)", "note": "C₉H₂₂NO₃Si* → C₉H₂₁NO₃Si + H*. In r²SCAN+rVV10 its products lie 2.78 eV above that top, which can matter more to its rate. In r²SCAN+rVV10 that rate is 10^-12.0 s⁻¹. Its cell is the wider one. The layer is crowded, in that its weakest molecule gains 0.7 eV less than a lone one in r²SCAN+rVV10. Any one molecule's loss can relieve that, so a fast loss may only thin the layer. Its molecules also rest on the face by a fully bonded N, O or S. Scissions at that atom weren't searched, so the layer may go far sooner than this.", "r²SCAN+rVV10": 2.6, "rev-vdW-DF2": 2.06, "optB88-vdW": 2.16}, {"member": "bare W(110)", "note": "C₇H₁₈NO₂Si* → C₃H₈N* + C₄H₁₀O₂Si*. No value is given, since a reaction is crossed far faster than any lasts, so that the rate would rest on what happens next. Its cell is the wider one. In C₇H₁₈NO₂Si* → C₃H₈N* + C₄H₁₀O₂Si* nothing was followed to the gas. Its products lie where the path ended, which may be far above their lowest places. So the molecule may decompose nearly as fast as it crosses that top. Its molecules also rest on the face by a fully bonded N, O or S. Scissions at that atom weren't searched, so the layer may go far sooner than this."}]}]}